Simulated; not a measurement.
{"formula": "BaMn2P2", "space_group": "I4/mmm", "property": "the elastic constants, and the bulk, shear and Young's moduli", "method": {"name": "small strains, starting from the crystal as relaxed in PBEsol", "program": "our DFT code", "run_in": "PBEsol", "as_run": ["Our DFT code strained the relaxed crystal, in PBEsol."], "in_general": "The cell is strained slightly along each independent direction, its atoms are relaxed, and the elastic constants are read from the stresses, in the ground state's own method and magnetic order. The moduli are Hill's means for a dense polycrystal at 0 K. They say how a perfect crystal gives at first, and nothing of when it yields or breaks. Our DFT code, VASP or ABINIT gives the forces and stresses, and our own scripts fit the constants to them. Outside our DFT code they also relax the atoms, and they correct VASP's stress for its cutoff."}, "notes": ["Our DFT code strained the relaxed crystal, in PBEsol."], "structure": {"cell": {"a": 3.75, "c": 12.614}, "sites": [["Ba", "2a", 0, 0, 0], ["Mn", "4d", 0, 0.5, 0.25], ["P", "4e", 0, 0, 0.348]], "relaxed_in": "PBEsol", "starting_structure": "a measured one from the Crystallography Open Database"}, "values": {"bulk_modulus_in_GPa": 95, "shear_modulus_in_GPa": 52, "Young's_modulus_in_GPa": 132}, "notes_on_the_results": {"notes": ["Elastic constants in GPa (atoms relaxed under strains of about 2%, x along a and y in the plane of a and b): C₁₁ = 157, C₁₂ = 74.5, C₁₃ = 68.7, C₃₃ = 122, C₄₄ = 57.5, C₆₆ = 86.3.", "A polycrystal, by Hill's mean: bulk modulus 94.6 GPa, shear modulus 52.3 GPa, Young's modulus 132 GPa, Poisson's ratio 0.27."]}, "run_times": {"this_calculation": ["Our DFT code, PBEsol relaxation in a fixed cell for the elastic constants, 5 runs (5 atoms, 18×18×18 k-mesh, spin-polarised): from 34 s (3 steps) to 6.0 min (4 steps) on 16 vCPUs (AMD EPYC), summing to 12 min."]}}